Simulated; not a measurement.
{"formula": "Pu2O3", "space_group": "Ia-3", "property": "band gap", "method": {"name": "HSE06, without phonons or spin–orbit coupling", "program": "dft", "known_error": "We have no test on such magnets, and in our tests on four magnetic dioxides of actinides HSE06 missed the measured gap by 0.3 eV on average."}, "notes": ["The least direct gap is taken within one spin.", "HSE06 with spin–orbit coupling isn't set up here for magnets.", "Spin–orbit coupling, which is left out, splits a partly filled f shell, and may change this gap markedly.", "The remaining notes are on the crystal's structure and ground state.", "A partly filled 5f shell has several states in r²SCAN, and a calculation can end in one that is up to 0.1 eV per atom above the lowest, with another gap and another ranking of the magnetic orders.", "r²SCAN puts the filled 5f levels of plutonium too high and the empty ones too low, so the real gap may be much wider than r²SCAN's, as it was by 1.5 to 2 eV in our tests of three dioxides.", "r²SCAN can choose the wrong magnetic order, or give one to a crystal that really has none."], "caution": "The crystal's structure or ground state is in some doubt; see the notes after the results.", "values": {"band_gap_eV": 1.3, "gap_type": "indirect", "valence_top_at": "H", "conduction_bottom_at": "Γ", "least_direct_gap_eV": 1.37, "least_direct_gap_at": "Γ", "band_gap_with_spin_orbit_eV": null}, "structure": {"cell": {"a": 10.996}, "sites": [["Pu", "8a", 0, 0, 0], ["Pu", "24d", 0.2742, 0, 0.25], ["O", "48e", 0.103, 0.1369, 0.6301]], "relaxed_in": "r²SCAN", "starting_structure": "a calculated one from the Materials Project"}, "ground_state": {"method": "r²SCAN", "program": "dft", "energy_above_hull_meV_per_atom": 0, "band_gap_eV": 0.19, "band_gap_with_spin_orbit_eV": 0.0, "magnetic_order": "ferromagnetic"}, "notes_on_the_results": {"notes": ["Both edges belong to the majority spin.", "The remaining notes are on the crystal's structure and ground state.", "The ground state's moments on plutonium are the spins alone, without the orbital moments that spin–orbit coupling brings. The real moments on plutonium, and their order, may be quite different, or they may vanish.", "A distortion to a lower symmetry strains the crystal by up to 0.4% and shifts atoms by up to 0.02 Å, which is averaged out in the structure that is given."]}, "run_times": {"this_property": ["HSE06 single point with band energies, 2 runs (40 atoms, 16 k-points, bands at 3 k-points, spin-polarised): 26 to 30 min each on 32 vCPUs (AMD EPYC).", "PBEsol+U single point, 2 runs (40 atoms, 4 k-points, spin-polarised): 1.7 to 2.5 min each on 4 vCPUs (AMD EPYC).", "PBEsol+U search for the lowest filling of the orbitals (40 atoms, 4 k-points, spin-polarised, light settings): 3.5 min on 16 vCPUs (AMD EPYC).", "Together these used 31 vCPU-hours."]}}